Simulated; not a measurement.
{"formula": "ZrNb3Fe8", "space_group": "R3m", "property": "Bader charges", "method": {"name": "r²SCAN, with Bader's analysis of the density", "program": "our DFT code", "known_error": "In our tests on over 100 crystals, our DFT code's and VASP's mean charges of an element differed by 0.01 e in the median, and by about 0.3 e at most, in perchlorates, where our DFT code's match a calculation with all the electrons."}, "notes": ["Sites are numbered by element in the order of the structure's list, and are given only where an element's atoms differ by 0.05 e or more.", "A Bader charge is not an oxidation state: in a salt it's usually smaller, and in an alloy it also counts how the atoms share the space.", "Our own script averages the atoms' charges, and gives any maximum of the density on a bond between two like atoms of a non-metal or metalloid to those atoms.", "Electrons between the atoms, as in an electride, count as an atom's unless the density has a maximum there.", "The remaining notes are on the crystal's structure and ground state.", "r²SCAN puts the magnetic metals Cr, Fe and Co too low in energy beside many of their compounds, so one that has been made can seem unstable, most of all where that element is among its competing phases.", "A non-collinear magnetic order, of which none was calculated, may be lower.", "r²SCAN can give a metal moments that are too large, or that the real one lacks, and can choose the wrong order."], "structure": {"cell": {"a": 4.912, "c": 24.093}, "sites": [["Zr", "3a", 0, 0, 0], ["Nb", "3a", 0, 0, 0.1275], ["Nb", "3a", 0, 0, 0.4989], ["Nb", "3a", 0, 0, 0.6206], ["Fe", "3a", 0, 0, 0.3117], ["Fe", "3a", 0, 0, 0.8122], ["Fe", "9b", 0.1667, 0.8333, 0.3959], ["Fe", "9b", 0.1667, 0.8333, 0.895]], "relaxed_in": "r²SCAN", "starting_structure": "a calculated one from the Alexandria database"}, "values": {"mean_charges_e": {"Zr": 1.43, "Nb": 0.78, "Fe": -0.47}, "charges_of_unlike_sites_e": {"Nb1": 0.78, "Nb2": 0.8, "Nb3": 0.75, "Fe1": -0.55, "Fe2": -0.38, "Fe3": -0.49, "Fe4": -0.45}, "mean_basin_volumes_Å3": {"Zr": 13.6, "Nb": 15.5, "Fe": 13.5}}, "ground_state": {"method": "r²SCAN", "program": "our DFT code", "energy_above_hull_meV_per_atom": 19, "magnetic_order": "ferrimagnetic"}, "run_times": {"this_property": ["Our DFT code, r²SCAN single point with Bader charges (12 atoms, 512 k-points, spin-polarised): 59 s on 16 vCPUs (AMD EPYC)."]}}